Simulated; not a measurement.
{"formula": "Na2SrV4O12", "space_group": "P4/nbm", "property": "band gap under pressure", "method": {"name": "r²SCAN, from cells of slightly less and more volume with the shape and atoms relaxed, at 0 K", "program": "dft", "known_error": "In our tests of r²SCAN on nine mostly stiff crystals without moments, the gap's dE/d ln V was on average 1.0 eV from the measured one and its dE/dP 7 meV per GPa, though a soft crystal's error per GPa can be many times that."}, "notes": ["The remaining notes are on the crystal's structure and ground state.", "In a chromate or an alkali metal's vanadate, the gap in r²SCAN can be too wide, as four were by 15 to 23% in our tests."], "caution": "Some of these results are doubtful; see the notes after them.", "values": {"gap_slope_with_pressure_meV_per_GPa": -11.4, "gap_slope_with_log_volume_eV": 0.5, "least_direct_gap_slope_with_log_volume_eV": 0.55, "hydrostatic_bulk_modulus_GPa": 44.1}, "structure": {"origin_choice": 2, "cell": {"a": 10.561, "c": 4.97}, "sites": [["Na", "4e", 0, 0, 0], ["Sr", "2a", 0.25, 0.25, 0], ["V", "8l", 0.5332, 0.25, 0.5], ["O", "8m", 0.1326, 0.8674, 0.3451], ["O", "16n", 0.0529, 0.1818, 0.2651]], "relaxed_in": "r²SCAN", "starting_structure": "a measured one from the Crystallography Open Database"}, "ground_state": {"method": "r²SCAN", "program": "dft", "energy_above_hull_meV_per_atom": 0, "band_gap_eV": 3.39, "magnetic_order": "none"}, "notes_on_the_results": {"notes": ["With 2% less and more volume (steps of 0.02 in ln V), and the shape and atoms relaxed, the pressure changes by +0.92 and −0.84 GPa, which is a bulk modulus of 44.1 GPa. Each 1% of volume changes a by 0.25% and c by 0.49%.", "The r²SCAN gap changes by −12 meV when squeezed and by +8 meV when stretched, so dE/d ln V is 0.50 eV and dE/dP is −11.4 meV per GPa.", "The least direct gap changes by −12 meV when squeezed and by +10 meV when stretched, so its dE/d ln V is 0.55 eV and its dE/dP is −12.5 meV per GPa.", "A slope of under 1 eV in the volume is within the method's error, so even its sign is unsure."]}, "run_times": {"this_property": ["r²SCAN relaxation in a fixed cell, 5 runs (38 atoms, 72 k-points): from 16 s (2 steps) to 1.7 min (4 steps) on 16 vCPUs (Intel Xeon), summing to 4.2 min.", "r²SCAN single point with band energies, 3 runs (38 atoms, 24 k-points): from 8 s (bands at 11 k-points) to 13 s (bands at 12 k-points) on 16 vCPUs, summing to 31 s.", "Together these used 75 vCPU-minutes."]}}